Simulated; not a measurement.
{"material": "amorphous ScTaO₄ on GaAs", "family": "amorphous insulators on silicon, germanium and other cubic channels", "design": {"channel": "GaAs", "host": "Sc", "guest": "Ta", "share": 0.5, "nitrogen": 0}, "what": "one cell of amorphous ScTaO₄", "formula": "Sc17Ta17O68", "method": "Quenched from the melt with the learned potential PET-MAD, which also gave the vibrations, and relaxed with its cell in r²SCAN (our DFT code). The gap with vibrations is from one snapshot, so its difference from the gap at rest is noisy. A gap is at Γ. It passes over one filled level for every 20 anions, and up to as many empty ones that are spread over fewer than ten atoms. The optical permittivity is from r²SCAN in VASP.", "check_against_measurements": {"summary": "This method failed its check, against internal photoemission from one group on 12 channels and photoemission from seven groups on silicon. Between channels, a change in the insulator's conduction edge over the channel's valence edge was 0.68 eV off (root mean square), where 0.5 was allowed and predicting no change gives 0.70. A change of insulator was 0.69 eV off for electrons, against 0.64, and 0.87 for holes, against 0.92. Without silica, both were about twice as far off as predicting no change. Against internal photoemission, the conduction edges of insulators other than silica lay 0.5 eV too low on silicon, on average, and 0.5 eV too high on germanium. Barriers for holes were 0.7 eV too high on average, and Al₂O₃'s and HfO₂'s on silicon 0.9 to 2.3 eV too high. Nine of the alloy channels weren't compared, SiGe among them. The channel's gap, which the barrier for electrons subtracts, is unchecked, as are the density, the permittivity and the bonds.", "properties": {}}, "caveats": ["By our own rule, a cell is partly crystallised if its cations' strongest Bragg peak is over half a perfect crystal's. Glassy ones have 0.15 to 0.4 of it, and some lie between.", "The hybrid's gaps of these glasses can miss those of real films by about 2 eV either way. Silica's is 9.9 eV against a measured 8.9 (Afanas'ev and Stesmans, 2000)."], "quench_ps": 14.1, "partly_crystallised": false, "density_g_cm3": 5.406, "optical_permittivity_zz": 3.777, "gap_ev": {"r2scan": 4.057, "hse06": 5.12, "dielectric_dependent_pbe0": 6.027, "dielectric_dependent_pbe0_with_vibrations": 5.628}, "cations": {"Sc": {"anions_around": 6.0, "median_bond_angstrom": 2.109}, "Ta": {"anions_around": 5.529, "median_bond_angstrom": 1.948}}, "largest_force_left_ev_angstrom": 0.034, "structure_from_learned_potential": {"lattice_angstrom": [[11.467, 0.0, 0.0], [0.0, 11.467, 0.0], [0.0, 0.0, 11.467]], "sites_fractional": [["Sc", 0.049, 0.96, 0.3872], ["O", 0.7348, 0.644, 0.1968], ["Ta", 0.7693, 0.7886, 0.7728], ["O", 0.6958, 0.7605, 0.4099], ["Ta", 0.1984, 0.6905, 0.0006], ["O", 0.6563, 0.062, 0.5362], ["O", 0.5195, 0.8092, 0.1783], ["Ta", 0.6413, 0.2235, 0.6077], ["O", 0.4862, 0.9556, 0.7719], ["O", 0.9041, 0.2864, 0.2991], ["O", 0.0879, 0.44, 0.847], ["Sc", 0.6065, 0.0388, 0.877], ["O", 0.9025, 0.6894, 0.0242], ["O", 0.1706, 0.0955, 0.1746], ["O", 0.9516, 0.3912, 0.5397], ["Ta", 0.4115, 0.4984, 0.0872], ["Ta", 0.9463, 0.8018, 0.1379], ["Ta", 0.5862, 0.5901, 0.7895], ["Sc", 0.9857, 0.5837, 0.8792], ["Sc", 0.9554, 0.8561, 0.597], ["O", 0.0843, 0.4869, 0.359], ["O", 0.8727, 0.9382, 0.4387], ["O", 0.4618, 0.5239, 0.7161], ["O", 0.3284, 0.5575, 0.9415], ["O", 0.2264, 0.9817, 0.4014], ["O", 0.7175, 0.3684, 0.6584], ["O", 0.7425, 0.9302, 0.8391], ["O", 0.7482, 0.4954, 0.3912], ["O", 0.6264, 0.2561, 0.2495], ["Sc", 0.1462, 0.39, 0.0039], ["O", 0.2868, 0.9482, 0.6324], ["Ta", 0.3499, 0.8744, 0.7692], ["Ta", 0.716, 0.929, 0.4638], ["Sc", 0.7899, 0.3906, 0.8193], ["O", 0.0836, 0.7972, 0.481], ["O", 0.3134, 0.176, 0.4743], ["O", 0.0241, 0.2954, 0.0858], ["Sc", 0.2814, 0.824, 0.5028], ["Sc", 0.0029, 0.1362, 0.1999], ["O", 0.3251, 0.8105, 0.9344], ["Sc", 0.2592, 0.4641, 0.3098], ["O", 0.8463, 0.1553, 0.1226], ["O", 0.492, 0.2794, 0.5938], ["Sc", 0.1952, 0.0878, 0.5764], ["O", 0.9858, 0.9501, 0.2204], ["O", 0.6566, 0.9663, 0.3087], ["O", 0.125, 0.5758, 0.5969], ["O", 0.5438, 0.6103, 0.0414], ["Ta", 0.7482, 0.3342, 0.3167], ["Ta", 0.6441, 0.9269, 0.149], ["O", 0.4625, 0.1416, 0.9409], ["O", 0.1448, 0.2759, 0.5708], ["O", 0.7653, 0.8536, 0.6128], ["O", 0.6942, 0.6382, 0.6756], ["O", 0.7918, 0.8741, 0.1155], ["Ta", 0.3261, 0.3163, 0.575], ["O", 0.4236, 0.8056, 0.4233], ["O", 0.3234, 0.7376, 0.672], ["O", 0.9287, 0.7686, 0.7572], ["Ta", 0.0828, 0.6248, 0.4518], ["Sc", 0.7469, 0.572, 0.0346], ["O", 0.4264, 0.5357, 0.2521], ["O", 0.0578, 0.133, 0.3741], ["O", 0.2657, 0.4323, 0.1324], ["O", 0.0439, 0.9973, 0.5836], ["O", 0.3343, 0.6976, 0.1176], ["O", 0.3359, 0.4256, 0.4604], ["O", 0.9051, 0.5037, 0.7333], ["Ta", 0.7929, 0.6514, 0.3442], ["O", 0.2608, 0.4187, 0.6922], ["Sc", 0.0454, 0.3103, 0.4143], ["Sc", 0.0761, 0.415, 0.6724], ["O", 0.2301, 0.2485, 0.9432], ["Sc", 0.5168, 0.2029, 0.1244], ["O", 0.3995, 0.1394, 0.2311], ["Sc", 0.4049, 0.7104, 0.2899], ["O", 0.4901, 0.3643, 0.061], ["O", 0.8204, 0.2511, 0.9092], ["O", 0.7269, 0.2665, 0.4634], ["Ta", 0.8619, 0.3011, 0.0577], ["O", 0.4963, 0.7235, 0.8399], ["O", 0.7171, 0.6877, 0.8936], ["Ta", 0.3176, 0.1438, 0.8646], ["O", 0.0995, 0.8053, 0.0705], ["O", 0.1512, 0.6788, 0.8444], ["O", 0.6512, 0.4722, 0.8848], ["O", 0.2362, 0.6594, 0.3774], ["O", 0.9087, 0.6368, 0.4842], ["O", 0.6288, 0.0717, 0.0777], ["O", 0.649, 0.1594, 0.7551], ["Sc", 0.8229, 0.494, 0.5779], ["O", 0.9445, 0.7122, 0.2771], ["O", 0.2525, 0.9953, 0.8523], ["Sc", 0.296, 0.5771, 0.7549], ["O", 0.2015, 0.2942, 0.3118], ["O", 0.7646, 0.4086, 0.1476], ["O", 0.5673, 0.8863, 0.9885], ["Ta", 0.2567, 0.1347, 0.3058], ["O", 0.8735, 0.4682, 0.9629], ["O", 0.3072, 0.1819, 0.7072], ["Ta", 0.4697, 0.7574, 0.0107], ["O", 0.1026, 0.5669, 0.0399]]}, "structure_after_r2scan": {"lattice_angstrom": [[11.614, 0.031, -0.006], [0.031, 11.356, -0.034], [-0.006, -0.034, 11.479]], "sites_fractional": [["Sc", 0.0509, 0.9525, 0.3892], ["O", 0.7334, 0.6423, 0.194], ["Ta", 0.7594, 0.7899, 0.7784], ["O", 0.7019, 0.7555, 0.4135], ["Ta", 0.1892, 0.6916, 0.0091], ["O", 0.6626, 0.0623, 0.5371], ["O", 0.5151, 0.8094, 0.1814], ["Ta", 0.6441, 0.2245, 0.6043], ["O", 0.4628, 0.9831, 0.788], ["O", 0.9132, 0.2751, 0.2953], ["O", 0.105, 0.4615, 0.8327], ["Sc", 0.5994, 0.0508, 0.8814], ["O", 0.9046, 0.6942, 0.0191], ["O", 0.1761, 0.0834, 0.1704], ["O", 0.9609, 0.3723, 0.5397], ["Ta", 0.4054, 0.5014, 0.0867], ["Ta", 0.9403, 0.8054, 0.138], ["Ta", 0.5706, 0.605, 0.8224], ["Sc", 0.9854, 0.5938, 0.8655], ["Sc", 0.9553, 0.8595, 0.6057], ["O", 0.089, 0.478, 0.3601], ["O", 0.8767, 0.9379, 0.4437], ["O", 0.4493, 0.5312, 0.7566], ["O", 0.3041, 0.5505, 0.9478], ["O", 0.2276, 0.9677, 0.3991], ["O", 0.7186, 0.3701, 0.6545], ["O", 0.7256, 0.9365, 0.8348], ["O", 0.7528, 0.488, 0.383], ["O", 0.6293, 0.262, 0.2471], ["Sc", 0.157, 0.3985, 0.992], ["O", 0.2962, 0.9415, 0.6305], ["Ta", 0.3449, 0.8734, 0.7773], ["Ta", 0.722, 0.926, 0.4664], ["Sc", 0.7885, 0.3976, 0.814], ["O", 0.0771, 0.7901, 0.4881], ["O", 0.3184, 0.1652, 0.4692], ["O", 0.0368, 0.2984, 0.0727], ["Sc", 0.2812, 0.8104, 0.5112], ["Sc", 0.0109, 0.1315, 0.1939], ["O", 0.3117, 0.822, 0.9474], ["Sc", 0.259, 0.4563, 0.3081], ["O", 0.8617, 0.1534, 0.1073], ["O", 0.4982, 0.2832, 0.5821], ["Sc", 0.2034, 0.0803, 0.5762], ["O", 0.9802, 0.9516, 0.223], ["O", 0.6584, 0.9623, 0.3125], ["O", 0.1243, 0.5695, 0.5984], ["O", 0.5211, 0.6173, 0.0115], ["Ta", 0.7578, 0.3275, 0.3102], ["Ta", 0.6421, 0.9331, 0.1507], ["O", 0.4602, 0.1508, 0.9514], ["O", 0.1531, 0.2659, 0.5665], ["O", 0.769, 0.8539, 0.6153], ["O", 0.6637, 0.6623, 0.7], ["O", 0.7863, 0.8771, 0.1135], ["Ta", 0.3323, 0.3084, 0.5674], ["O", 0.424, 0.7911, 0.435], ["O", 0.3098, 0.7314, 0.6841], ["O", 0.919, 0.7651, 0.7644], ["Ta", 0.0836, 0.6184, 0.4532], ["Sc", 0.7619, 0.5741, 0.0316], ["O", 0.4258, 0.5366, 0.249], ["O", 0.0676, 0.124, 0.3697], ["O", 0.2672, 0.4252, 0.1318], ["O", 0.0506, 0.9953, 0.585], ["O", 0.3284, 0.6976, 0.1212], ["O", 0.3397, 0.4203, 0.454], ["O", 0.904, 0.5034, 0.7234], ["Ta", 0.7947, 0.6471, 0.3407], ["O", 0.2667, 0.4127, 0.6821], ["Sc", 0.0533, 0.2985, 0.4102], ["Sc", 0.0839, 0.4042, 0.6674], ["O", 0.2339, 0.2524, 0.9227], ["Sc", 0.515, 0.2075, 0.1254], ["O", 0.4033, 0.1293, 0.2298], ["Sc", 0.4034, 0.7103, 0.2934], ["O", 0.4933, 0.3726, 0.0618], ["O", 0.8316, 0.2553, 0.8967], ["O", 0.7371, 0.2666, 0.4606], ["Ta", 0.8771, 0.3014, 0.0458], ["O", 0.4817, 0.7565, 0.8434], ["O", 0.7092, 0.7037, 0.9121], ["Ta", 0.3245, 0.139, 0.858], ["O", 0.0951, 0.8089, 0.0818], ["O", 0.1423, 0.6923, 0.8531], ["O", 0.6606, 0.4824, 0.8937], ["O", 0.2329, 0.6576, 0.379], ["O", 0.9116, 0.6201, 0.4756], ["O", 0.6359, 0.0818, 0.0852], ["O", 0.6414, 0.1681, 0.7541], ["Sc", 0.8325, 0.4725, 0.5642], ["O", 0.9402, 0.713, 0.2745], ["O", 0.2409, 0.998, 0.845], ["Sc", 0.2753, 0.5689, 0.764], ["O", 0.2067, 0.2838, 0.3078], ["O", 0.7827, 0.4047, 0.1433], ["O", 0.5536, 0.9049, 0.9986], ["Ta", 0.2607, 0.1214, 0.3025], ["O", 0.8838, 0.4724, 0.9526], ["O", 0.3205, 0.1783, 0.701], ["Ta", 0.4556, 0.7747, 0.0177], ["O", 0.0953, 0.5672, 0.0449]]}, "run_times": ["r²SCAN and HSE06 on the channel's crystal in our DFT code (8 atoms): 46 s on 16 vCPUs (Intel Xeon).", "melt, quench and vibrations of the glass with PET-MAD, 6 runs (102 atoms): 1,487 to 1,581 s each on 4 vCPUs (AMD EPYC).", "r²SCAN relaxation of the glass in our DFT code, 6 runs (102 atoms): 207 to 460 s each on 16 vCPUs (AMD EPYC).", "levels of the glass in our DFT code, once with HSE06 and twice with dielectric-dependent PBE0, 6 runs (102 atoms): 228 to 411 s each on 16 vCPUs (AMD EPYC).", "melt and quench of the insulator on the channel with PET-MAD, 10 runs (226 atoms): 925 to 1,587 s each on 16 vCPUs (AMD EPYC, Intel Xeon).", "r²SCAN relaxation of the stack in our DFT code, 10 runs (226 atoms): 257 to 800 s each on 16 vCPUs (AMD EPYC, Intel Xeon)."]}